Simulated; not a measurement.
{"material": "amorphous Si₅₉Al₂₆Mg₁₅ oxide", "family": "silicate glasses and oxynitrides", "design": {"base": "Si", "second": "Al", "second_percent": 26, "third": "Mg", "third_percent": 15, "fourth": null, "fourth_percent": 0, "nitrogen": 0}, "nominal_atomic_percent": {"Al": 9.56, "Mg": 5.51, "O": 63.24, "Si": 21.69}, "method": "One cell of this glass, which learned potentials quenched from the melt and DFT then relaxed. One cell's values scatter about the glass's. Springs kept the hot anions from pairing. So fast a quench leaves more disorder than a real glass has, and the composition may really crystallise or unmix. VASP then calculated the cells in r²SCAN+rVV10 at one k-point, without spin. A cell counts as relaxed if no force is over 0.15 eV/Å. A learned potential proposes how the ions follow a strain or a field, and directions in which it slides are pinned. That can leave one cell's modulus a fifth too high. The moduli are Voigt's averages, an upper bound. Neighbours are counted within 1.32 times the cation's usual distance to its three nearest anions, and their means are over the cations. The mean bond length averages each kind of bond's median. The formation energy is from the elements' crystals and molecules, whose runs had their own cutoff and k-meshes, with no correction. The electrons' responses are plain r²SCAN's. The spectrum is of independent electrons on a finer mesh, with the empty bands raised by HSE06's shift. Tauc's line is fitted where α is 30,000 to 200,000 per cm, and no gap is given where it ends well below the cells' lowest transitions. The index is at 633 nm, from ε∞ in a finite field, with that spectrum's dispersion.", "check_against_measurements": {"summary": "Against measurements on dense films and bulk glasses of oxides and oxynitrides, this method's mean error, and its root-mean-square error in a change, were: density 1% low and 5% (45 cases); Young's modulus 18% low and 21% (29 cases); index 1% high and 3% (34 cases); dielectric constant κ 3% low and 37% (76 cases); Tauc gap 13% low and 23% (31 cases, and 1 with no value). Over amorphous materials of all sorts, they were 1% high and 2% for 50 bond lengths, and 1% high and 13% for 53 coordination numbers. No formation energy or thermal conductivity was compared.", "properties": {"density": {"bar": "met", "least_change_taken_as_resolved": "12%"}, "Young's modulus": {"bar": "missed, with an error in a change of 21% (23% among films), against a bar of 11% and 64% for predicting no change", "least_change_taken_as_resolved": "26%"}, "refractive index": {"bar": "missed, with an error in a change of 4.1% among films, against a bar of 3.5% and 19% for predicting no change", "least_change_taken_as_resolved": "7%"}, "dielectric constant κ": {"bar": "missed, with an error in a change of 37% (45% among films), against a bar of 15% and 90% for predicting no change", "least_change_taken_as_resolved": "57%"}, "Tauc gap": {"bar": "missed, with an error in a change of 23%, against a bar of 9% and 39% for predicting no change", "least_change_taken_as_resolved": "26%"}, "mean bond length": {"bar": "missed, with an error in a change of 2.7% among films, against a bar of 2% and 22% for predicting no change", "least_change_taken_as_resolved": "4%"}, "mean coordination number": {"bar": "missed, with an error in a change of 13% (15% among films), against a bar of 10% and 69% for predicting no change", "least_change_taken_as_resolved": "17%"}}}, "atoms_in_the_cell": {"Al": 10, "Mg": 5, "O": 64, "Si": 22}, "density_g_per_cm3": 2.59, "youngs_modulus_gpa": 82.598, "mean_coordination": 4.189, "mean_bond_length_angstrom": 1.738, "formation_energy_ev_per_atom": -3.013, "static_dielectric_constant": 6.122, "refractive_index": 1.547, "tauc_gap_ev": 6.41, "bulk_modulus_gpa": 45.738, "shear_modulus_gpa": 34.444, "electronic_dielectric_constant": 2.363, "hse06_gap_between_levels_at_gamma_ev": 5.924, "failures": [], "structure_from_the_learned_potential": {"cubic_cell_side_angstrom": 10.943, "positions_angstrom": {"Al": [[3.465, 10.753, 9.759], [2.748, 1.667, 5.726], [8.618, 7.706, 10.545], [8.458, 1.898, 10.149], [10.046, 1.101, 2.147], [1.564, 3.37, 8.375], [4.164, 9.76, 1.33], [4.08, 4.309, 6.507], [1.323, 8.988, 10.23], [8.85, 8.088, 5.252]], "Mg": [[6.917, 10.206, 9.374], [8.317, 6.933, 2.379], [0.311, 6.155, 9.717], [3.5, 9.821, 5.142], [8.471, 0.365, 6.35]], "O": [[2.005, 10.284, 8.851], [3.328, 1.78, 2.264], [3.408, 7.468, 9.234], [9.713, 1.796, 6.106], [10.181, 4.358, 4.052], [3.514, 9.511, 2.974], [0.908, 6.149, 4.972], [9.434, 0.936, 0.398], [9.699, 7.901, 1.232], [2.502, 4.945, 0.575], [10.91, 4.498, 0.119], [0.734, 0.76, 2.556], [10.803, 3.7, 7.899], [9.089, 1.622, 8.568], [1.783, 5.209, 8.797], [7.287, 7.81, 5.936], [0.28, 6.097, 2.397], [7.5, 8.435, 3.146], [7.175, 10.091, 7.412], [2.8, 9.78, 0.158], [8.784, 4.879, 1.903], [5.382, 2.728, 0.869], [6.661, 0.001, 3.361], [5.153, 0.14, 0.892], [4.219, 5.306, 7.918], [6.809, 1.468, 5.44], [1.117, 8.487, 2.605], [7.615, 3.928, 4.21], [4.108, 4.331, 2.538], [2.867, 2.986, 6.972], [1.164, 3.121, 1.864], [2.16, 0.01, 6.304], [10.868, 9.842, 10.928], [5.592, 2.447, 3.513], [8.965, 8.301, 8.892], [9.152, 10.421, 2.255], [1.141, 7.401, 0.216], [9.068, 2.328, 2.751], [10.665, 10.107, 7.559], [4.199, 0.824, 4.957], [0.784, 1.502, 7.874], [5.56, 3.687, 5.911], [0.56, 7.99, 8.843], [6.835, 1.171, 10.115], [4.186, 1.375, 9.779], [5.103, 8.233, 7.249], [3.378, 5.324, 5.266], [9.3, 6.055, 10.3], [4.937, 5.851, 0.591], [7.354, 6.957, 0.682], [8.106, 9.532, 10.852], [5.565, 9.856, 5.389], [2.346, 7.021, 7.002], [3.186, 6.806, 2.383], [6.01, 7.503, 9.642], [9.423, 6.874, 4.075], [2.752, 7.958, 4.705], [10.05, 7.898, 6.487], [5.119, 8.379, 1.042], [1.717, 2.852, 10.077], [4.864, 9.773, 9.256], [8.711, 9.925, 4.829], [8.434, 3.516, 10.665], [1.89, 2.294, 4.382]], "Si": [[6.438, 3.002, 4.81], [5.814, 7.176, 0.315], [9.285, 4.715, 0.278], [4.802, 8.207, 8.832], [6.392, 8.959, 6.533], [3.666, 5.511, 1.521], [8.91, 3.818, 3.23], [10.7, 5.873, 3.927], [2.371, 6.521, 5.486], [1.405, 3.764, 0.401], [7.942, 9.912, 3.366], [5.769, 0.418, 4.674], [5.381, 1.4, 10.869], [2.948, 6.199, 8.274], [1.14, 10.885, 7.603], [9.424, 10.195, 0.541], [0.302, 7.504, 1.579], [2.633, 8.15, 3.066], [10.246, 8.514, 7.939], [10.197, 2.252, 7.536], [1.787, 1.955, 2.825], [4.59, 2.811, 2.283]]}}, "structure_relaxed_by_dft": {"cubic_cell_side_angstrom": 10.924, "positions_angstrom": {"Al": [[3.452, 10.754, 9.752], [2.745, 1.667, 5.723], [8.6, 7.696, 10.532], [8.449, 1.891, 10.131], [10.042, 1.092, 2.138], [1.56, 3.363, 8.355], [4.16, 9.748, 1.332], [4.088, 4.306, 6.516], [1.33, 8.972, 10.21], [8.835, 8.063, 5.244]], "Mg": [[6.904, 10.194, 9.346], [8.29, 6.912, 2.378], [0.309, 6.144, 9.697], [3.499, 9.807, 5.147], [8.457, 0.358, 6.342]], "O": [[1.994, 10.274, 8.841], [3.323, 1.782, 2.263], [3.391, 7.472, 9.231], [9.678, 1.805, 6.078], [10.178, 4.341, 4.054], [3.512, 9.504, 2.97], [0.913, 6.147, 4.965], [9.427, 0.935, 0.396], [9.681, 7.884, 1.23], [2.494, 4.912, 0.59], [10.888, 4.49, 0.112], [0.741, 0.73, 2.573], [10.784, 3.708, 7.873], [9.086, 1.611, 8.553], [1.784, 5.196, 8.794], [7.265, 7.777, 5.91], [0.292, 6.076, 2.39], [7.469, 8.419, 3.119], [7.162, 10.061, 7.389], [2.795, 9.763, 0.163], [8.776, 4.873, 1.904], [5.391, 2.73, 0.88], [6.659, 0.017, 3.338], [5.141, 0.147, 0.887], [4.227, 5.311, 7.922], [6.811, 1.46, 5.436], [1.106, 8.474, 2.618], [7.604, 3.927, 4.197], [4.118, 4.332, 2.552], [2.869, 2.985, 6.972], [1.132, 3.088, 1.856], [2.158, 0.006, 6.291], [10.851, 9.82, 10.898], [5.585, 2.425, 3.524], [8.947, 8.292, 8.884], [9.141, 10.396, 2.249], [1.151, 7.387, 0.216], [9.059, 2.317, 2.741], [10.638, 10.089, 7.537], [4.188, 0.83, 4.964], [0.779, 1.508, 7.842], [5.563, 3.684, 5.916], [0.564, 7.976, 8.827], [6.83, 1.167, 10.094], [4.176, 1.396, 9.766], [5.067, 8.235, 7.22], [3.387, 5.317, 5.273], [9.286, 6.051, 10.28], [4.914, 5.842, 0.574], [7.337, 6.936, 0.678], [8.082, 9.518, 10.834], [5.563, 9.844, 5.354], [2.343, 7.014, 7.002], [3.172, 6.796, 2.38], [5.994, 7.502, 9.614], [9.408, 6.86, 4.059], [2.759, 7.948, 4.704], [10.028, 7.864, 6.481], [5.11, 8.369, 1.036], [1.701, 2.827, 10.052], [4.847, 9.776, 9.23], [8.691, 9.893, 4.822], [8.413, 3.508, 10.648], [1.889, 2.302, 4.383]], "Si": [[6.442, 2.995, 4.816], [5.799, 7.163, 0.306], [9.264, 4.708, 0.276], [4.782, 8.209, 8.807], [6.373, 8.937, 6.499], [3.656, 5.499, 1.524], [8.905, 3.806, 3.228], [10.688, 5.859, 3.92], [2.377, 6.515, 5.484], [1.391, 3.74, 0.398], [7.924, 9.891, 3.352], [5.757, 0.434, 4.646], [5.381, 1.41, 10.849], [2.945, 6.192, 8.275], [1.132, 10.868, 7.586], [9.409, 10.17, 0.539], [0.306, 7.488, 1.578], [2.629, 8.143, 3.067], [10.227, 8.495, 7.926], [10.172, 2.261, 7.508], [1.78, 1.942, 2.83], [4.589, 2.809, 2.288]]}}, "run_times": ["melt and quench on the learned potential PET-MAD-S 1.6 (with VASP's single points, to correct its pressure), 6 runs (98 to 103 atoms): 6,030 to 7,673 s each on 4 vCPUs (AMD EPYC).", "r²SCAN+rVV10 relaxation in VASP, 6 runs (98 to 103 atoms): 212 to 540 s each on 16 vCPUs (AMD EPYC, Intel Xeon).", "r²SCAN response to a field in VASP, 4 runs (101 to 103 atoms): 1,126 to 1,630 s each on 16 vCPUs (AMD EPYC).", "r²SCAN+rVV10 force constants in VASP, 4 runs (101 to 103 atoms): 408 to 841 s each on 16 vCPUs (AMD EPYC).", "r²SCAN+rVV10 elastic constants in VASP, 5 runs (98 to 103 atoms): 716 to 1,511 s each on 16 vCPUs (AMD EPYC).", "HSE06 levels in VASP, 4 runs (101 to 103 atoms): 93 to 188 s each on 16 vCPUs (AMD EPYC).", "r²SCAN optical spectrum in VASP, 4 runs (101 to 103 atoms): 401 to 629 s each on 16 vCPUs (AMD EPYC).", "r²SCAN response to a field in VASP (again, by damped steps, as the Born charges had missed their sum rule) (103 atoms): 2,940 s on 16 vCPUs (AMD EPYC).", "r²SCAN+rVV10 elastic constants in VASP, with no result: 584 s on 16 vCPUs (Intel Xeon)."]}